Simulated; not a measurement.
{"formula": "LaMgCuGa2", "space_group": "I-4m2", "property": "optical response and colour of a metal", "method": {"name": "r²SCAN", "program": "dft", "known_error": "In our tests on 21 metals, its reflectance near 633 nm missed the measured one by 4 percentage points in the median, but by 19 to 28 in copper, TiN and AuAl₂, and in an earlier test by 38 in VN."}, "notes": ["The spectrum is that of independent particles, without local fields or spin–orbit coupling. The free electrons' damping isn't calculated, but taken as 0.1 eV. The transitions between bands are smeared by 0.1 eV, and their lifetimes, which would smooth peaks and dips, are left out.", "A reflectance is a flat surface's at normal incidence, and the colour is that of its mirror reflection in daylight. They and ε are means over polarisations. The film is free-standing and has that mean ε, and the sunlight is AM1.5G. The sphere is far smaller than the wavelength, and a value for a range is a mean over photon energy. The dip is the lowest clear local minimum from 390 to 750 nm, and its place is only rough.", "r²SCAN puts the filled d bands of Cu too high, so any transitions from them begin too low, in a true metal by some tenths of an eV. r²SCAN misplaces the f levels of La, so the transitions from or to them are unreliable.", "The lowest plasmon is taken as the first energy at which ε₁ rises through zero with an ε₂ under 2, or under 5 if that zero is sharp. The strongest peak of energy loss can lie far higher. Over 8 eV ε₁ often grazes zero, so the plasmon can be many eV wide, and another zero could have counted. Its energy hasn't been tested against measurement."], "structure": {"cell": {"a": 4.321, "c": 10.948}, "sites": [["La", "2a", 0, 0, 0], ["Mg", "2c", 0, 0.5, 0.25], ["Cu", "2d", 0, 0.5, 0.75], ["Ga", "4e", 0, 0, 0.3861]], "relaxed_in": "r²SCAN", "starting_structure": "a calculated one from the Open Quantum Materials Database"}, "values": {"unscreened_plasma_energy_of_free_electrons_eV": 4.97, "least_unscreened_plasma_energy_over_polarisations_eV": 4.66, "polarisation_of_plasmon_and_onset": "along c", "lowest_plasmon_eV": 12.92, "interband_onset_eV": null, "reflectance_percent": {"450 nm": 50, "550 nm": 50, "633 nm": 54, "650 nm": 55}, "permittivity_at_633_nm": {"ε1": -3.0, "ε2": 17}, "dip_in_reflectance": {"wavelength_nm": 520, "reflectance_percent": 48}, "interband_ε2": {"0.5 eV": 36, "0.75 eV": 34, "1 eV": 22, "1.25 eV": 16, "1.5 eV": 19, "2 eV": 16, "3 eV": 13, "5 eV": 9.5}, "plasmonic_quality_−ε1/ε2_at_633_nm": 0.18, "colour_CIELAB": {"L*": 76, "a*": 3, "b*": 0, "C*": 3}, "sunlight_absorbed_by_an_opaque_piece_percent": 42, "daylight_through_a_10_nm_film_percent": 30, "width_of_hyperbolic_range_eV": 0.0, "absorption_of_a_small_sphere_in_water_um2_per_um3": {"400 to 700 nm": 18, "700 to 1350 nm": 6.7}, "mean_interband_ε2_from_800_to_2500_nm": 25}, "ground_state": {"method": "r²SCAN", "program": "dft", "energy_above_hull_meV_per_atom": 78, "magnetic_order": "none"}, "notes_on_the_results": {"notes": ["The free electrons' plasma energy is 4.97 eV (4.7 across c and 5.5 along c). The plasmon is given for light polarised along c, where the crystal conducts best. That polarisation's ε₁ first rises through zero at 3.99 eV, but with an ε₂ of 7.3 that is too damped to count as a plasmon. The lowest zero that is sharp, or has little loss, is the plasmon at 12.92 eV.", "Up to 8 eV, the mean ε₂ of the transitions between bands has a local peak of 9.8 at 4.8 eV. For light polarised along c, the ε₂ of the transitions between bands is already over 1 at 0.3 eV, the lowest energy that is looked at, so no onset is given. A clear window, in which it stays under 1 just above the plasmon, is looked for only where the plasmon lies under 5 eV.", "At 633 nm, depending on the polarisation, it reflects 53% across c and 56% along c, a contrast of 3 points.", "Between 0.5 and 5 eV, a small sphere of it in water absorbs with its most prominent peak at 3.80 eV, where its cross-section for each volume is 51 μm² per μm³ and ε is −1.1 + 6.3i for the polarisation that absorbs most. The sphere's plasmon needs ε₁ near −3.5 and a small ε₂.", "From 2.25 eV to 2.58 eV, ε₁ is negative for one polarisation and positive for another, and that is the widest of several such stretches. But to count as hyperbolic it has to be larger in size than ε₂ in both, and no such range is 0.05 eV wide. Within that stretch it comes nearest at 2.44 eV, where ε is 1.7 + 14i across c and −3.3 + 14i along c."]}, "run_times": {"this_property": ["r²SCAN single point with independent-particle optics (5 atoms, 576 k-points, 76 bands, k·p interpolation between the k-points): 62 s on 4 vCPUs (AMD EPYC)."]}}